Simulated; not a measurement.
{"formula": "KCdCl3", "space_group": "Pnma", "property": "Seebeck coefficient against doping and temperature", "of": {"carriers": "holes"}, "method": {"name": "Boltzmann equation at a constant relaxation time, on r²SCAN's bands with spin–orbit coupling and without rVV10", "program": "The DFT code and BoltzTraP2 26.3.1", "known_error": "In our only tests with gaps over 1 eV in r²SCAN, on three oxides and TiCoSb, whose gaps reach 2.2 eV, it fell short of all 14 measured coefficients, typically by a third. Our checks add no k-points between the lines that a note describes, so a value can occasionally be off by several times what they show, above all where many bands cross near an edge, as in a supercell."}, "notes": ["Each mass is that of one parabolic band with as many holes and the same conductivity or Seebeck coefficient.", "The values without an axis are for grains of all orientations side by side.", "While one sign of carrier conducts, the coefficient depends on how the relaxation time changes with energy, and not on its length. The second set of values has scattering in proportion to the density of states, which in doped crystals missed measurements by more, nearly always falling short, and sometimes had the wrong sign.", "Doping only moves the Fermi level in the static crystal's bands, which is crude at 10²¹ per cm³. Phonon drag and polarons are left out, and whether the crystal can be so doped or so heated isn't calculated.", "The remaining notes are on the crystal's structure and ground state.", "The gap of a halide in r²SCAN+rVV10 is typically 25 to 35% too narrow, by our tests."], "caution": "Some of these results are doubtful; see the notes after them.", "values": {"net_doping_per_cm3": [1e+18, 1e+19, 1e+20, 1e+21], "seebeck_coefficient_microvolt_per_K": {"300 K": [733, 534, 337, 147], "600 K": [801, 602, 404, 208], "900 K": [837, 638, 440, 242]}, "seebeck_coefficient_with_scattering_by_density_of_states_microvolt_per_K": {"300 K": [670, 472, 278, 107], "600 K": [764, 566, 368, 177], "900 K": [810, 612, 414, 218]}, "seebeck_coefficient_by_axis_microvolt_per_K": {"a": {"300 K": [728, 530, 332, 141], "600 K": [793, 594, 396, 199], "900 K": [825, 626, 428, 229]}, "b": {"300 K": [736, 537, 340, 152], "600 K": [806, 607, 409, 213], "900 K": [843, 644, 446, 249]}, "c": {"300 K": [744, 546, 349, null], "600 K": [null, null, null, null], "900 K": [null, null, null, null]}}, "conductivity_over_relaxation_time_1e18_per_ohm_m_s": {"300 K": [0.0091, 0.091, 0.9, 7.9], "600 K": [0.0062, 0.062, 0.61, 5.6], "900 K": [0.0047, 0.047, 0.46, 4.4]}, "conductivity_over_relaxation_time_by_axis_1e18_per_ohm_m_s": {"a": {"300 K": [0.013, 0.13, 1.3, 11], "600 K": [0.0085, 0.085, 0.85, 7.7], "900 K": [0.0062, 0.062, 0.61, 5.7]}, "b": {"300 K": [0.012, 0.12, 1.2, 10], "600 K": [0.0082, 0.082, 0.82, 7.6], "900 K": [0.0064, 0.064, 0.64, 6.0]}, "c": {"300 K": [0.0023, 0.023, 0.22, null], "600 K": [null, null, null, null], "900 K": [null, null, null, null]}}, "fermi_level_below_the_valence_band_top_eV": {"300 K": [-0.16, -0.1, -0.04, 0.03], "600 K": [-0.38, -0.26, -0.14, -0.01], "900 K": [-0.62, -0.44, -0.26, -0.07]}, "conductivity_mass_in_electron_masses": {"300 K": [3.1, 3.1, 3.1, 3.6], "600 K": [4.6, 4.6, 4.6, 5.0], "900 K": [6.0, 6.0, 6.1, 6.5]}, "seebeck_mass_in_electron_masses": {"300 K": [6.4, 6.4, 6.4, 6.0], "600 K": [5.4, 5.4, 5.4, 5.2], "900 K": [4.8, 4.8, 4.7, 4.6]}, "highest_power_factor_over_relaxation_time_1e10_W_per_m_K2_s": {"300 K": 18, "600 K": 24, "900 K": 26}, "doping_at_that_power_factor_per_cm3": {"300 K": 7e+20, "600 K": 1e+21, "900 K": 1e+21}, "seebeck_coefficient_at_that_power_factor_microvolt_per_K": {"300 K": 178, "600 K": 208, "900 K": 242}, "gap_of_these_bands_eV": 4.32}, "structure": {"cell": {"a": 8.687, "b": 3.985, "c": 14.473}, "sites": [["K", "4c", 0.0766, 0.25, 0.1771], ["Cd", "4c", 0.3282, 0.25, 0.9441], ["Cl", "4c", 0.2034, 0.25, 0.7873], ["Cl", "4c", 0.3372, 0.25, 0.5104], ["Cl", "4c", 0.4776, 0.25, 0.1043]], "relaxed_in": "r²SCAN+rVV10", "starting_structure": "a calculated one from the Materials Project"}, "ground_state": {"method": "r²SCAN+rVV10", "program": "dft", "energy_above_hull_meV_per_atom": 0, "magnetic_order": "none"}, "notes_on_the_results": {"notes": ["The bands have a gap of 4.32 eV, against a gap of 4.33 eV without spin–orbit coupling.", "The sums count the calculated bands' states within 1.2 eV of the band edges, with BoltzTraP2's limit on the Fermi function's argument (fd._FD_XMAX) set to 60. For the second set, our script finds the mean squared velocity at each energy in bins of 0.005 meV, on up to eight randomly shifted k-meshes.", "BoltzTraP2 interpolated the bands from 531 k-points that symmetry leaves distinct, and misses further points near the edges by about 2 meV. The crystal's lattice planes lie up to 14.5 Å apart, so each k-point near a band edge was put on a line of 16 across the zone, at right angles to those planes. As a check, the sums were repeated with lines of half as many, and with a Fourier series that is smoother from one line to the next, each time with other random shifts. That changes the given tables of Seebeck coefficients and conductivities by 5% or less, with a coefficient's size taken as at least 86 μV/K and at most 500. Any that it changes by over 5%, or doesn't give, is null, as is an axis's coefficient wherever its conductivity is. So is any mass or power factor that rests on one, or itself changes by over 10%, or whose best doping isn't settled.", "The highest power factor is sought among the dopings of 10¹⁷ to 10²¹ per cm³ that give the coefficient the carriers' own sign, and leave the Fermi level within 0.5 eV of the gap. At 600 and 900 K it is still rising at one of those limits."]}, "run_times": {"this_property": ["r²SCAN single point, 2 runs (20 atoms): 17 s (20 k-points) and 27 s (84 k-points) on 4 vCPUs (AMD EPYC).", "r²SCAN single point with band energies (20 atoms, 20 k-points, bands at 45 k-points): 12 s on 16 vCPUs (AMD EPYC).", "r²SCAN single point with band energies, 2 runs (20 atoms, 20 k-points): 19 s (bands at 15 k-points) and 20 s (bands at 17 k-points) on 4 vCPUs (AMD EPYC).", "r²SCAN+SOC single point with band energies, 3 runs (20 atoms, 20 k-points): from 42 s (bands at 24 k-points) to 2.8 min (bands at 100 k-points) on 16 vCPUs (Intel Xeon), summing to 4.9 min.", "r²SCAN+SOC single point with band energies, 3 runs (20 atoms, 20 k-points): from 3.2 min (bands at 138 k-points) to 4.7 min (bands at 137 k-points) on 16 vCPUs (Intel Xeon), summing to 11 min.", "BoltzTraP2, band interpolation and Boltzmann transport, 3 runs (20 atoms, 28 bands): from 28 s (289 irreducible k-points) to 45 s (531 irreducible k-points) on 4 vCPUs (Intel Xeon), summing to 1.8 min.", "Together these used 4.6 vCPU-hours."]}}